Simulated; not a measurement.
{"formula": "Sr(ClO4)2·4H2O", "space_group": "P-1", "property": "effective masses", "method": {"name": "r²SCAN+rVV10 without spin–orbit coupling or phonons, as the bare bands' conductivity masses, averaged over each edge's carriers at 300 K", "program": "The DFT code and BoltzTraP2 26.3.1", "known_error": "We have no test on bands as narrow as its holes', whose masses depend strongly on the functional, and whose real carriers often hop as small polarons, while in our tests the electrons' masses of 12 semiconductors were 8% off HSE06's."}, "notes": ["A carrier's mass is the harmonic mean over directions.", "The distance to the next band is the least at one k-point, among the states within 0.1 eV of the edge.", "A density-of-states mass gives the effective density of states at 300 K, and can lie under the conductivity mass where a band isn't parabolic.", "Coordinates of k are in the reciprocal axes of the conventional cell.", "The remaining notes are on the crystal's structure and ground state.", "The gap in r²SCAN+rVV10 is typically 20 to 30% too narrow, by our tests."], "structure": {"cell": {"a": 7.034, "b": 7.36, "c": 9.736, "alpha": 87.54, "beta": 86.65, "gamma": 72.6}, "sites": [["Sr", "2i", 0.0423, 0.428, 0.226], ["H", "2i", 0.0817, 0.2169, 0.9696], ["H", "2i", 0.1503, 0.7315, 0.0271], ["H", "2i", 0.2305, 0.6694, 0.5197], ["H", "2i", 0.2468, 0.4527, 0.5117], ["H", "2i", 0.2704, 0.1425, 0.4686], ["H", "2i", 0.3463, 0.0417, 0.122], ["H", "2i", 0.4312, 0.2008, 0.3798], ["H", "2i", 0.4467, 0.1905, 0.0624], ["Cl", "2i", 0.1375, 0.0171, 0.7146], ["Cl", "2i", 0.4729, 0.6615, 0.2051], ["O", "2i", 0.0136, 0.0803, 0.2731], ["O", "2i", 0.0405, 0.6788, 0.0166], ["O", "2i", 0.0431, 0.2167, 0.682], ["O", "2i", 0.1859, 0.5685, 0.5636], ["O", "2i", 0.2386, 0.9962, 0.8416], ["O", "2i", 0.2924, 0.2466, 0.4116], ["O", "2i", 0.2797, 0.9365, 0.6021], ["O", "2i", 0.3235, 0.177, 0.1044], ["O", "2i", 0.3237, 0.42, 0.8464], ["O", "2i", 0.3822, 0.5102, 0.232], ["O", "2i", 0.3654, 0.7879, 0.0953], ["O", "2i", 0.4625, 0.7683, 0.326]], "relaxed_in": "r²SCAN+rVV10", "starting_structure": "a calculated one from the Materials Project"}, "values": {"electron_mass_mₑ": 0.57, "electron_masses_by_direction_mₑ": {"at 7° from c": 0.53, "at 5° from [1−10]": 0.58, "at 13° from [110]": 0.61}, "electron_mass_within_layers_mₑ": 0.59, "electron_density_of_states_mass_mₑ": 0.56, "effective_density_of_conduction_states_at_300_K_per_cm3": 1.1e+19, "conduction_bottom_at": "Γ", "distance_to_the_next_conduction_band_eV": 1.17, "hole_mass_mₑ": 22, "hole_masses_by_direction_mₑ": {"at 5° from b": 12, "at 16° from the normal to the bc plane": 34, "at 14° from the normal to the ab plane": 45}, "hole_mass_within_layers_mₑ": 18, "hole_density_of_states_mass_mₑ": 14, "effective_density_of_valence_states_at_300_K_per_cm3": 1.3e+21, "valence_top_at": "zone-boundary point k = (0, 0, 0.5)", "distance_to_the_next_valence_band_eV": 0.0}, "ground_state": {"method": "r²SCAN+rVV10", "program": "dft", "energy_above_hull_meV_per_atom": 34, "magnetic_order": "none"}, "notes_on_the_results": {"notes": ["The valence band comes within 0.02 eV of its top at Γ too."]}, "run_times": {"this_property": ["r²SCAN+rVV10 single point with band energies, 6 runs (46 atoms, 24 k-points): from 8 s (bands at 1 k-point) to 62 s (bands at 320 k-points) on 16 vCPUs (AMD EPYC), summing to 3.5 min.", "BoltzTraP2, band interpolation and Boltzmann transport (46 atoms, 16 bands, 546 irreducible k-points): 7 s on 4 vCPUs (AMD EPYC).", "Together these used 57 vCPU-minutes."]}}